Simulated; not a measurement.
{"formula": "La4Ti3O8S4", "space_group": "C2", "property": "spin–orbit splittings at the band edges", "method": {"name": "r²SCAN with spin–orbit coupling", "program": "dft", "known_error": "In our tests on 11 semiconductors with no atom heavier than tellurium, r²SCAN's split-off energies were typically 5% under the measured ones (in Carrier and Wei, arXiv:cond-mat/0403409), while its gaps are usually too narrow, and its spin splittings have had only one test against measurement (Sakano et al., arXiv:1205.3005)."}, "notes": ["The bands, and so the gap, were made self-consistent with spin–orbit coupling, with no atom moved.", "Coordinates of k are in the reciprocal axes of the conventional cell.", "The remaining notes are on the crystal's structure and ground state.", "The gap in r²SCAN is typically 20 to 30% too narrow, by our tests."], "caution": "Some of these results are doubtful; see the notes after them.", "structure": {"cell": {"a": 18.589, "b": 3.938, "c": 17.874, "beta": 110.3}, "sites": [["La", "4c", 0.0503, 0.0049, 0.1843], ["La", "4c", 0.1341, 0.991, 0.4388], ["La", "4c", 0.1876, 0, 0.6771], ["La", "4c", 0.2031, 0.4877, 0.0707], ["Ti", "2a", 0, 0.5832, 0], ["Ti", "2b", 0, 0.3107, 0.5], ["Ti", "4c", 0.0099, 0.5327, 0.6884], ["Ti", "4c", 0.1493, 0.4608, 0.8277], ["O", "4c", 0.0054, 0.988, 0.3106], ["O", "4c", 0.0407, 0.4856, 0.4244], ["O", "4c", 0.0433, 0.4871, 0.8064], ["O", "4c", 0.0651, 0.4962, 0.103], ["O", "4c", 0.075, 0.0282, 0.5507], ["O", "4c", 0.1141, 0.5008, 0.7036], ["O", "4c", 0.1644, 0.0006, 0.8212], ["O", "4c", 0.2154, 0.4905, 0.9343], ["S", "4c", 0.0798, 0.9839, 0.9714], ["S", "4c", 0.1312, 0.4943, 0.3101], ["S", "4c", 0.2123, 0.503, 0.5647], ["S", "4c", 0.2166, 0.9957, 0.1989]], "relaxed_in": "r²SCAN", "starting_structure": "a calculated one from the Materials Project"}, "values": {"r²SCAN_gap_without_the_coupling_eV": 1.57, "r²SCAN_gap_with_the_coupling_eV": 1.55, "valence_top_at": "near k = (0, 0, 0.17)", "conduction_bottom_at": "zone-boundary point k = (1, 0, −0.5)", "valence_spin_splitting_meV": 13, "valence_spin_splitting_coefficient_α_eV_Å": 0.12, "conduction_spin_splitting_meV": 0, "conduction_spin_splitting_coefficient_α_eV_Å": "under 0.05"}, "ground_state": {"method": "r²SCAN", "program": "dft", "energy_above_hull_meV_per_atom": 0, "magnetic_order": "none"}, "notes_on_the_results": {"notes": ["Without the coupling, the valence edge at Γ has three levels within 226 meV. With it, the second pair of levels there lies 72 meV lower than the first, and the third 264 meV lower. The closest fit to one threefold level has a split-off energy of 115 meV. That doesn't count as a value, since without the coupling another level lies only 59 meV beyond them, and may be among those pairs.", "Without the coupling, the conduction edge isn't a threefold level that lies clear of the other bands, so it gets no split-off energy.", "Spins at the valence edge: the band's two branches lie 13 meV apart. The edge lies 0.062 Å⁻¹ from Γ, where time reversal makes them meet, and 4.2 meV higher than the band there. Near Γ they part by 2αk, with a linear coefficient α of 0.12 eV Å roughly along [1 0 3] and next to nothing across it. The spins keep mostly to one axis, roughly along [0 0 1]. Their component along it makes up 99% of their squared length, with each direction of k weighted by its splitting squared. Rashba's pattern makes up 3% of the spins' squared length, with the same weights.", "Spins at the conduction edge: the band's two branches lie within 1 meV of each other. Near the zone-boundary point k = (1, 0, −0.5) they have no splitting that is linear in k, or one with a coefficient under 0.05 eV Å. The fit gives about 0.009, which is too small to be resolved here."]}, "run_times": {"this_property": ["r²SCAN+SOC single point with band energies (38 atoms, 24 k-points, with a search for the band edges over many further k-points): 4.3 min on 16 vCPUs (AMD EPYC)."]}}